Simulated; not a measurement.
{"formula": "SnAsTe3", "space_group": "P2_1/m", "property": "band gap", "method": {"name": "HSE06, without phonons or spin–orbit coupling, but for the values that name the coupling", "program": "dft", "known_error": "In our tests HSE06 closed several narrow gaps, of up to 0.3 eV, and an optical one of 0.75 eV. A zero can also be false where the real crystal has a lower symmetry."}, "notes": ["The calculation keeps the crystal's symmetry, so it could miss a gap that needs orbitals or charges to order, or atoms to pair."], "values": {"band_gap_eV": 0.0, "band_gap_with_spin_orbit_eV": 0.0}, "structure": {"cell": {"a": 7.436, "b": 4.052, "c": 10.653, "beta": 103.77}, "sites": [["Sn", "2e", 0.2305, 0.25, 0.4985], ["As", "2e", 0.3824, 0.25, 0.8549], ["Te", "2e", 0.5148, 0.25, 0.3211], ["Te", "2e", 0.7345, 0.25, 0.9943], ["Te", "2e", 0.9762, 0.25, 0.6789]], "relaxed_in": "r²SCAN+rVV10", "starting_structure": "a calculated one from the Alexandria database"}, "ground_state": {"method": "r²SCAN+rVV10", "program": "dft", "energy_above_hull_meV_per_atom": 36, "band_gap_eV": 0.0, "band_gap_with_spin_orbit_eV": 0.0, "magnetic_order": "none"}, "notes_on_the_results": {"notes": ["When HSE06 is made self-consistent with spin–orbit coupling, there is still no gap."]}, "run_times": {"this_property": ["HSE06 single point with band energies (10 atoms, 48 k-points, bands at 9 k-points): 32 s on 16 vCPUs (AMD EPYC).", "r²SCAN+SOC single point with band energies (10 atoms, 96 k-points, with a search for the band edges over many further k-points): 32 s on 16 vCPUs (AMD EPYC).", "HSE06+SOC single point with band energies (10 atoms, 48 k-points, bands at 2 k-points): 2.1 min on 32 vCPUs (AMD EPYC).", "r²SCAN single point (10 atoms, 30 k-points): 8 s on 4 vCPUs (AMD EPYC).", "r²SCAN single point (10 atoms, 300 k-points): 14 s on 16 vCPUs (AMD EPYC).", "r²SCAN single point with band energies (10 atoms, 144 k-points, bands at 218 k-points): 13 s on 16 vCPUs (AMD EPYC).", "Together these used 94 vCPU-minutes."]}}